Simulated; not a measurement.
{"fragment": "SiH2", "formula": "SiH2", "covered_by": "Cl*, 6 in the cell, or 4.4 a nm²", "face": "Mo₃Si(110)", "about": "Part of a network of reactions for the thermal atomic layer deposition of Mo3Si on itself. The slab was cut from the crystal at rev-vdW-DF2's lattice (a = 4.891 Å), and is 6.7 Å thick, with its lowest 44% of atoms held and Si outermost. In rev-vdW-DF2 it had the lowest surface energy of 15 endings of 5 low-index faces that aren't polar, each in its smallest cell, at chemical potentials midway between those of the film's equilibria with its two neighbouring solids. In rev-vdW-DF2's tests of this slab with Cl, CO and an adatom, a finer k-mesh than the energies' moved an energy of adsorption by up to 0.008 eV (0.5%), a wider cell (where the site was the same) by 0.005 eV (0.3%), and more held layers by 0.05 eV (3.1%), where the percentages are of those energies' mean size.", "method": "Plane-wave PAW DFT in our DFT code. rev-vdW-DF2 made the structures and vibrations, from starts that learned potentials proposed, and r²SCAN+rVV10, optB88-vdW and RPBE are single points on those structures. optB88-vdW is close kin to rev-vdW-DF2, so their agreement shows little. RPBE has no dispersion, so it binds large fragments too weakly, to the slab and to each other. A star marks what is adsorbed. Energies are electronic, with no zero-point energy unless they say so. PET-MAD ran with D3 dispersion. The slab is Mo48Si24, with its lowest 32 atoms held, in a cell of 1.35 nm² by 22.5 Å, with a dipole correction. Its k-mesh is 2×2 shifted for structures and 3×3 shifted for energies, which are extrapolated from a Gaussian smearing of 0.2 eV. Each energy had a search for lower electronic states. rev-vdW-DF2's also tested for a magnet, and the other methods have spin only where it found one. In a bond or a structure the slab's atoms are marked (s) and the layer's (l), and z is from the slab's highest atom under the layer alone. Atoms count as bonded within 1.22 times the sum of their covalent radii plus 0.1 Å, and hollows of different stacking aren't told apart. Wavenumbers are with the slab held still, so by the reduced mass the stretch of a bond to one of its atoms is too low, by up to about half where that atom is much the lighter. The layer is held still too, so the stretch of a heavy atom's bond to one of its light atoms can be several times too low. The layer's copies are spectators, and whatever the equation names is added to them. Every structure has that same count, which stay whole on the slab but are arranged anew, and its energy is taken against the layer alone, as its own search arranged it, which needn't be the lowest way. What is added can squeeze the spectators into the rest of a small cell, which can cost more than on a wide face at this coverage. Only a metal atom that is added, bare or in a complex, may bond to spectators, and not if one of its ligands is their like. Any other bond to one counts as another species, and so as another step. Whether such a layer would form, or last at a process's temperature, isn't tested here.", "the_layer_alone_in_rev-vdW-DF2": {"copies_by_their_bonds": {"Cl to 1 Mo and 1 Si": 6}}, "known_errors": ["Against 9 binding energies of H, O and small molecules on Ru, Rh and Ir, derived from measurements, the mean absolute error was 0.33 eV (29% of the mean size) in rev-vdW-DF2, 0.49 (43%) in r²SCAN+rVV10, 0.33 (29%) in optB88-vdW and 0.29 (25%) in RPBE. In rev-vdW-DF2, all of them were too strong. RPBE's error is mostly that of NH₃ and two alkanes, which it binds too weakly or not at all. In rev-vdW-DF2, 7 differences between them of over 0.2 eV (0.61 on average) were 25% off, and 100% had the right sign. So rev-vdW-DF2 missed our pass mark (0.2 eV and 25%, with differences under 50% off and 85% right in sign). Trends between faces are barely tested. No measured case had a halogen, a precursor or a large ligand, or was on Mo or a compound.", "That check is of clean faces. Among spectators only two values were checked, water's binding among O on Ru and CO's barrier to burning among O on Rh (with 0.44 of a layer, against the measured 0.5), and the mean absolute error was 0.18 eV (20% of the mean size) in rev-vdW-DF2, 0.33 (37%) in r²SCAN+rVV10, 0.18 (21%) in optB88-vdW and 0.27 (30%) in RPBE. These are too few for a pass.", "A lower arrangement may exist. A fragment that is no step's reactant has seldom had such a start.", "Of 161 random states and tops on covered faces, a search twice as long from another seed found one lower by over 0.1 eV for 29 (18%), by 1.12 eV at most, and only a higher one for 25. It found one for 1 of the 2 that had none.", "In 14 random cases with no spin in the narrower cells, VASP's r²SCAN+rVV10 gave the saddles' heights over their two ends within 0.008 eV of this program's on average (1.0% of their mean size), and 0.04 eV at worst."], "search": "The learned potential PET-MAD relaxed 64 starts, and then 32 changes to the lowest. Some were set aside, as it bonded to a spectator (13 starts); it broke up (2 starts). Another learned potential relaxed the lowest again. DFT relaxed 4 of the proposed structures.", "reaction": "SiH4(g) → SiH2* + H2(g)", "its_energy_eV": {"covered": {"rev-vdW-DF2": -1.21, "r²SCAN+rVV10": -1.3, "optB88-vdW": -1.09, "RPBE": -0.75, "range": "0.55 eV, 51% of their mean size (0.21 eV without RPBE)", "signs": "agree"}, "clean": {"rev-vdW-DF2": -1.0, "r²SCAN+rVV10": -1.04, "optB88-vdW": -0.86, "RPBE": -0.6}}, "rise_from_the_clean_face_eV": {"rev-vdW-DF2": -0.21, "r²SCAN+rVV10": -0.26, "optB88-vdW": -0.23, "RPBE": -0.15, "range": "0.11 eV, 52% of their mean size (0.05 eV without RPBE)", "signs": "agree"}, "in_rev-vdW-DF2": {"bonded": "Si to 2 Mo and 2 Si; H to 1 Mo", "bonded_on_the_clean_face": "Si to 2 Mo and 2 Si; H to 1 Mo", "bonds_to_the_slab_Å": {"Si1–Si(s)": [2.34, 2.91], "Si1–Mo(s)": [2.47, 2.63], "H3–Mo(s)": [1.84]}, "own_bonds_Å": {"Si1–H2": 1.49, "Si1–H3": 1.7}, "bader_charge_e": -0.16, "bader_charges_e": {"Si1": 0.96, "H2": -0.59, "H3": -0.53}, "work_function_eV": {"the_layer_alone": 5.11, "with_it": 4.95}, "wavenumbers_cm-1": "179 221 340 435 556 643 1158 1512 2139", "to_the_nearest_spectators_Å": ["Si1–Cl(l) 3.53", "H3–Cl(l) 3.81", "Si1–Cl(l) 4.65"], "structure_Å": "Si1 0.00 0.00 1.42; H2 0.08 0.13 2.91; H3 1.63 -0.46 1.28; Mo(s) -1.43 -0.52 -0.53; Mo(s) 1.74 -0.24 -0.54; Si(s) 0.09 -2.51 -0.05; Si(s) 0.14 1.84 -0.02; Cl(l) 1.25 -3.28 1.71; Cl(l) 5.09 -1.98 1.78; Cl(l) -2.74 3.75 1.68"}, "run_times": ["a search for a fragment's layers with the learned potential PET-MAD (92 atoms): 3,029 s on 16 vCPUs (AMD EPYC).", "anneals by molecular dynamics, and relaxations with a learned potential, and not DFT (78 atoms): 100 s on one shared H100.", "relaxations with a learned potential, and not DFT, 2 runs (78 to 81 atoms): 1 s each on one shared H100.", "rev-vdW-DF2 relaxation of a slab in our DFT code, 8 runs (78 to 81 atoms): 60 to 164 s each on 16 vCPUs (AMD EPYC, Intel Xeon).", "rev-vdW-DF2 single point on a slab in our DFT code, with a search for lower electronic states, 3 runs (78 to 81 atoms): 28 to 267 s each on 16 vCPUs (AMD EPYC).", "a search for a fragment's poses with the learned potential PET-MAD (75 atoms): 143 s on 16 vCPUs (AMD EPYC).", "a search for a fragment's poses among spectators with the learned potential PET-MAD (81 atoms): 387 s on 16 vCPUs (Intel Xeon).", "r²SCAN+rVV10 single point on a slab in our DFT code, with a search for lower electronic states, 2 runs (78 to 81 atoms): 134 to 417 s each on 16 vCPUs (AMD EPYC, Intel Xeon).", "optB88-vdW single point on a slab in our DFT code, with a search for lower electronic states, 2 runs (78 to 81 atoms): 50 to 61 s each on 16 vCPUs (AMD EPYC).", "RPBE single point on a slab in our DFT code, with a search for lower electronic states, 2 runs (78 to 81 atoms): 38 to 48 s each on 16 vCPUs (AMD EPYC).", "rev-vdW-DF2 force constants of an adsorbate by finite differences in our DFT code (81 atoms): 257 s on 16 vCPUs (Intel Xeon)."]}